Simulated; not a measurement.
{"formula": "RhGe2Te2Se2", "space_group": "C2/m", "property": "relaxed structure and formation energy", "method": {"name": "r²SCAN+rVV10", "program": "dft", "known_error": "On layered crystals in our tests, it missed measured formation enthalpies by 0.08 eV per atom and volumes by 1.9% on average. Its competing phases and elements may have used any of our builds. Put on one zero, their energies agreed within 0.13 meV per atom in nine of ten, but about one magnetic run in fifty ended in another state."}, "notes": ["A learned potential took the relaxation's first steps, and DFT finished it. No distortion of lower symmetry was looked for, except any that an order of spins or orbitals brings, so the crystal may be unstable against one.", "The values with spin–orbit coupling rest on a further run, with no atom moved. All the others leave it out.", "The hull is built from a list of measured and predicted phases of these elements, in the same method. Most of those were relaxed by a learned potential and then loosely by DFT, which in a few left the potential's cell as it was.", "In our tests the cohesive energies of 22 transition metals missed by 0.4 eV per atom on average, and a compound carries its elements' errors in proportion.", "The states at the Fermi level are averaged over about 0.1 eV.", "Our list of phases has no other structure of this formula, so none was compared."], "structure": {"cell": {"a": 11.431, "b": 3.797, "c": 8.654, "beta": 116.2}, "sites": [["Rh", "2a", 0, 0, 0], ["Ge", "4i", 0.2341, 0, 0.1931], ["Te", "4i", 0.4662, 0, 0.1862], ["Se", "4i", 0.1856, 0, 0.6049]], "relaxed_in": "r²SCAN+rVV10", "before_relaxation": {"source": "a calculated one from the Alexandria database", "space_group": "C2/m", "cell": {"a": 11.474, "b": 3.851, "c": 8.84, "beta": 114.38}, "sites": [["Rh", "2a", 0, 0, 0], ["Ge", "4i", 0.2304, 0, 0.1893], ["Te", "4i", 0.465, 0, 0.1828], ["Se", "4i", 0.1922, 0, 0.6126]]}}, "values": {"formation_energy_eV_per_atom": -0.28, "energy_above_hull_meV_per_atom": 84, "cohesive_energy_eV_per_atom": 3.76, "band_gap_eV": 0.0, "states_at_fermi_level_per_eV_per_atom": 0.32, "unenhanced_sommerfeld_coefficient_mJ_per_K2_per_mol_of_atoms": 0.75, "density_g_per_cm3": 6.52, "volume_Å3_per_atom": 24.07, "magnetic_order": "none", "formation_energy_with_spin_orbit_eV_per_atom": -0.28, "band_gap_with_spin_orbit_eV": 0.0, "states_at_fermi_level_with_spin_orbit_per_eV_per_atom": 0.31, "dimensions_of_bonding": 2, "is_polar": false, "nearest_neighbours_Å": {"Rh–Ge": 2.45, "Ge–Se": 2.47, "Rh–Te": 2.63}, "neighbours": {"Rh": "2 Ge at 2.45 Å and 4 Te at 2.63 Å", "Ge": "1 Rh at 2.45 Å, 2 Se at 2.47 Å and 1 Te at 2.68 Å [GeSe₂Te, with angles of 87 and 101°]", "Te": "2 Rh at 2.63 Å and 1 Ge at 2.68 Å", "Se": "2 Ge at 2.47 Å (101° apart)"}, "shortest_distances_of_other_pairs_Å": {"Rh–Rh": 3.8, "Ge–Ge": 3.8}, "lowest_mixture_of_other_formulas": [{"formula": "GeSe2", "space_group": "I-42d", "share_of_atoms": 0.429, "formation_energy_eV_per_atom": -0.301, "structure_is_from": "the Materials Project"}, {"formula": "Rh2Ge3Te3", "space_group": "R-3", "share_of_atoms": 0.357, "formation_energy_eV_per_atom": -0.427, "structure_is_from": "our own calculations"}, {"formula": "Rh3Te8", "space_group": "R-3", "share_of_atoms": 0.196, "formation_energy_eV_per_atom": -0.411, "structure_is_from": "the Materials Project"}, {"formula": "GeTe", "space_group": "R-3m", "share_of_atoms": 0.018, "formation_energy_eV_per_atom": -0.069, "structure_is_from": "Alexandria"}], "energy_above_that_mixture_meV_per_atom": 84}, "notes_on_the_results": {"notes": ["Through its 4 Te, Rh shares edges with 2 Rh, and corners with 4 Ge. Through its 1 Te and 2 Se, Ge shares corners with 2 Rh and 2 Ge (Ge–Se–Ge 101°).", "The strongest bonds, judged by their lengths, form layers, and the shortest contact between those is Se–Se at 3.38 Å.", "The formation energy is relative to fcc Rh, diamond Ge, trigonal Te and trigonal Se.", "No lower state came from starting with parallel spins."]}, "run_times": {"relaxation_and_ground_state": ["The learned potential PET-MAD, first guess at the structure, which DFT may not use (7 atoms): 15 s on 4 vCPUs (Intel Xeon).", "r²SCAN+rVV10 single point, 2 runs (7 atoms): 11 s (216 k-points, light settings) and 14 s (54 k-points, spin-polarised) on 4 vCPUs.", "r²SCAN+rVV10 single point, 2 runs (7 atoms, 216 k-points, spin-polarised, light settings): 10 s each on 16 vCPUs (AMD EPYC).", "r²SCAN+rVV10 relaxation, 3 runs (7 atoms): from 16 s (240 k-points, 10 steps) to 19 s (525 k-points, 7 steps) on 16 vCPUs (AMD EPYC), summing to 52 s.", "r²SCAN+rVV10 single point with band energies (7 atoms, 288 k-points, bands at 314 k-points): 17 s on 16 vCPUs (AMD EPYC).", "r²SCAN+rVV10 single point with density of states (7 atoms, 108 k-points, 864-point k-mesh for the density of states): 10 s on 16 vCPUs (AMD EPYC).", "r²SCAN+rVV10+SOC single point with density of states (7 atoms, 108 k-points, 864-point k-mesh for the density of states): 30 s on 16 vCPUs (AMD EPYC).", "Together these used 37 vCPU-minutes."]}}